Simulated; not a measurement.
{"formula": "MgGaVO4", "space_group": "Imma", "property": "band gap", "method": {"name": "HSE06, without phonons or spin–orbit coupling", "program": "dft", "known_error": "In our tests on seven magnetic oxides of Ti or V, HSE06's gap was 0.9 to 2.2 eV wider than the measured one."}, "notes": ["Whether the gap is direct is judged in the zone of the magnetic cell, which is twice as large as the crystal's primitive cell and folds its bands.", "Excitations within a partly filled d shell can absorb light far below this gap.", "The remaining notes are on the crystal's structure and ground state.", "r²SCAN+U can choose the wrong magnetic order, or give one to a crystal that really has none."], "values": {"band_gap_eV": 3.03, "gap_type": "indirect", "least_direct_gap_eV": 3.28, "sizes_of_the_largest_moments_within_atomic_spheres_μB": {"V": 1.51}}, "structure": {"cell": {"a": 5.899, "b": 5.883, "c": 8.304}, "sites": [["Mg", "4c", 0.25, 0.25, 0.25], ["Ga", "4e", 0, 0.25, 0.6313], ["V", "4a", 0, 0, 0], ["O", "8h", 0, 0.0076, 0.238], ["O", "8i", 0.2418, 0.25, 0.0015]], "relaxed_in": "r²SCAN+U (U = 1 eV on V)", "starting_structure": "a calculated one from the Alexandria database"}, "ground_state": {"method": "r²SCAN+U", "program": "dft", "energy_above_hull_meV_per_atom": 0, "band_gap_eV": 1.45, "magnetic_order": "antiferromagnetic"}, "run_times": {"this_property": ["HSE06 single point with band energies (28 atoms, 24 k-points, bands at 4 k-points, spin-polarised): 77 s on 16 vCPUs (AMD EPYC)."]}}